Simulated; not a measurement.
{"formula": "CuCr4S8", "space_group": "F-43m", "property": "magnetocrystalline anisotropy and orbital moments", "method": {"name": "r²SCAN with spin–orbit coupling, by second variation with a local stand-in for r²SCAN's exchange–correlation kernel in the spins' response", "program": "dft", "known_error": "We haven't tested its orbital moments against measurements."}, "notes": ["Orbital moments are means over a site's atoms, within atomic spheres, in second variation, and positive where parallel to the atom's spin.", "The finest k-mesh has 216 points, with 130 empty bands and a smearing of 0.1 eV.", "An element's sites are numbered as they come in the structure.", "The remaining notes are on the crystal's structure and ground state.", "Without a U, r²SCAN can turn an insulating sulfide or selenide with moments into a metal, as r²SCAN did GaV₄S₈ in our tests, though most such metals had no gap in HSE06 either.", "r²SCAN can give a metal moments that are too large, or that the real one lacks, and can choose the wrong order."], "structure": {"cell": {"a": 9.702}, "sites": [["Cu", "4a", 0, 0, 0], ["Cr", "16e", 0.3816, 0.3816, 0.3816], ["S", "16e", 0.133, 0.133, 0.133], ["S", "16e", 0.6222, 0.6222, 0.6222]], "relaxed_in": "r²SCAN", "starting_structure": "a calculated one from the Alexandria database"}, "values": {"anisotropy_constant_MJ_per_m3": null, "spin_magnetisation_T": 0.48, "orbital_moments_μB": {"spins along a": {"Cu": 0.02, "Cr": -0.02}}}, "ground_state": {"method": "r²SCAN", "program": "dft", "energy_above_hull_meV_per_atom": 55, "magnetic_order": "ferromagnetic"}, "notes_on_the_results": {"notes": ["Spin–orbit coupling is added to the collinear state by second variation. In r²SCAN the spin moments within atomic spheres are Cu −0.23, Cr 2.52, S1 −0.16, S2 −0.18 μB.", "The crystal and its order are cubic, so to second order in the coupling no direction is favoured. The fourth-order constant that is left isn't calculated. In a metal it is usually some hundredths of a MJ/m³, but can be much more where an atom has a large orbital moment."]}, "run_times": {"this_property": ["r²SCAN single point with force-theorem magnetic anisotropy (13 atoms, 6×6×6 k-mesh, spin-polarised): 76 s on 4 vCPUs (AMD EPYC)."]}}